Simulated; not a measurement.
{"formula": "CeFeSi", "space_group": "P4/nmm", "property": "electric field gradients and quadrupole couplings", "method": {"name": "r²SCAN", "program": "dft", "known_error": "In our tests on 74 crystals, none a known magnet or with a U, 83 quadrupole couplings lay typically 10% from the measured ones, but small ones can be far off, and in four salts with nearly degenerate d orbitals Fe's Mössbauer splittings were mostly 1.6 to 3 times too large."}, "notes": ["The gradients are for atoms at rest. Vzz is the tensor's principal value of largest size.", "Spin–orbit coupling is left out, which can move the gradients at and beside Ce. In our tests it moved some heavy elements' by next to nothing, and Bi's in Bi₂Se₃ by over half.", "The gradients are those of the magnetic state, whose order, uneven filling of the orbitals or slight distortion can give a site a gradient or an asymmetry that the structure's symmetry forbids. Where it makes a site's atoms differ, the largest is given.", "The remaining notes are on the crystal's structure and ground state.", "A real form can lie above another if it is made at high pressure or temperature. DFT can also misrank two forms, as r²SCAN puts rutile above anatase, and hcp Co above bcc.", "r²SCAN leaves the 4f electron of trivalent Ce at the Fermi level, which can make an insulator a metal. A partly filled 4f shell has several states in r²SCAN, and a calculation can end in one that is up to 0.1 eV per atom above the lowest. r²SCAN puts the magnetic metals Cr, Fe and Co too low in energy beside many of their compounds, so one that has been made can seem unstable, most of all where that element is among its competing phases.", "r²SCAN can give a metal moments that are too large, or that the real one lacks, and can choose the wrong order."], "caution": "Some of these results are doubtful; see the notes after them.", "values": {"sites": {"Ce": {"Vzz_1e21_V_per_m2": null}, "Fe": {"Vzz_1e21_V_per_m2": -0.49, "asymmetry": 0.51, "Vzz_axis": "along c"}, "Si": {"Vzz_1e21_V_per_m2": 0.53, "asymmetry": 0.29}}}, "structure": {"origin_choice": 2, "cell": {"a": 4.106, "c": 6.709}, "sites": [["Ce", "2c", 0.25, 0.25, 0.315], ["Fe", "2a", 0.75, 0.25, 0], ["Si", "2c", 0.25, 0.25, 0.8278]], "relaxed_in": "r²SCAN", "starting_structure": "a calculated one from the Materials Project"}, "ground_state": {"method": "r²SCAN", "program": "dft", "energy_above_hull_meV_per_atom": 29, "magnetic_order": "antiferromagnetic"}, "notes_on_the_results": {"notes": ["In 10²¹ V/m², Vzz comes out as +1.04 (asymmetry 0.25) at Ce. That isn't given as a value, since the f shell may be partly filled, and this calculation can't be relied on for which of its orbitals are filled.", "By Löwdin's projections, Fe's d orbitals hold 6.92 electrons, and dxy + dx²−y² − (dxz + dyz)/2 − dz² is −0.08, with z along the axis of Vzz. These counts move charge from anions to cations, so they compare only between sites with like neighbours, and to about 0.03 electron. A positive imbalance makes Vzz more positive, but uneven p orbitals, which aren't counted, often outweigh it.", "At Si, a coarser mesh of k-points may change the gradient by up to a quarter, or by 0.04 × 10²¹ V/m² where it is small.", "The remaining notes are on the crystal's structure and ground state.", "Another structure of this formula, one from Alexandria in space group C2/m, lies 10 meV per atom below the crystal.", "In its magnetic order, a distortion strains the crystal by up to 0.5% and shifts atoms by up to 0.02 Å, which is averaged out in the structure that is given."]}, "run_times": {"this_property": ["r²SCAN single point with electric field gradients, 2 runs (12 atoms, spin-polarised): 41 s (420 k-points) and 76 s (832 k-points) on 16 vCPUs (AMD EPYC).", "r²SCAN single point (12 atoms, 392 k-points, spin-polarised): 51 s on 16 vCPUs (AMD EPYC).", "Together these used 45 vCPU-minutes."]}}